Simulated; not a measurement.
{"material": "amorphous Al₂₁Si₁₀Te₆₉ oxide", "nominal_atomic_percent": {"Al": 7.25, "O": 65.46, "Si": 3.45, "Te": 23.83}, "how_its_cells_were_made": "The learned potential PET-MAD-S 1.6 cooled 6 melts of about 101 atoms (starting temperature 2900 to 3100 K) at 63 to 69 K/ps, with its pressure corrected to DFT's, to 45% of their starting temperature, and then to 300 K in a few ps. VASP, in r²SCAN+rVV10 without spin, then relaxed each glass's atoms and volume at 0 K. Springs kept the hot anions from pairing. So fast a quench leaves more disorder than a real glass has, and the composition may really crystallise or unmix.", "cell": "Number 5 of 6. One cell's values scatter about the glass's.", "atoms_in_the_cell": {"Al": 6, "O": 65, "Si": 4, "Te": 24}, "structure": {"method": "A learned potential's quench, last relaxed in r²SCAN+rVV10 by our DFT code.", "cubic_cell_side_angstrom": 11.408, "positions_angstrom": {"Al": [[5.75, 4.01, 1.98], [10.82, 2.51, 10.14], [2.41, 6.16, 4.44], [2.01, 0.51, 10.42], [6.19, 10.06, 5.54], [6.29, 3.14, 8.01]], "O": [[3.97, 6.51, 7.16], [7.66, 10.7, 9.71], [9.77, 8.42, 9.22], [3.39, 0.9, 0.08], [3.81, 9.22, 0.05], [4.88, 2.72, 9.08], [5.53, 7.72, 2.02], [9.58, 6.97, 3.16], [11.27, 4.68, 1.17], [2.61, 2.6, 3.74], [4.49, 0.46, 7.1], [0.1, 4.1, 10.02], [2.34, 1.56, 8.87], [7.3, 8.58, 11.26], [8.46, 1.43, 2.15], [0.08, 3.25, 5.98], [9.75, 7.17, 5.94], [6.73, 3.08, 0.84], [5.31, 9.62, 3.96], [0.49, 10.05, 8.49], [0.81, 9.88, 4.85], [10.54, 1.96, 8.48], [6.84, 0.2, 4.74], [9.3, 2.35, 11.06], [5.07, 8.75, 6.31], [0.55, 1.41, 10.88], [3.49, 7.44, 3.9], [2.4, 2.04, 6.22], [4.71, 1.22, 2.37], [5.18, 4.22, 6.92], [8.14, 9.38, 2.41], [3.12, 4.89, 5.37], [9.49, 5.92, 8.72], [5.35, 3.35, 3.57], [9.57, 9.62, 6.9], [6.01, 6.24, 11.36], [6.82, 10.4, 7.21], [11.25, 6.67, 10.62], [2.9, 10.69, 9.36], [7.34, 3.27, 6.43], [1.31, 10.47, 0.02], [7.57, 8.85, 5.21], [3.07, 11.38, 4.52], [7.25, 6.16, 6.68], [2.51, 8.72, 6.97], [6.98, 1.51, 8.21], [2.01, 5.33, 0.03], [0.19, 3.16, 3.36], [5.87, 11.14, 0.32], [7.37, 4.13, 9.06], [0.45, 7.06, 8.08], [1.1, 6.96, 5.31], [8.42, 5.64, 11.22], [8.72, 4.69, 4.73], [2.73, 4.27, 7.95], [6.81, 5.34, 2.41], [10.05, 10.33, 10.96], [4.24, 5.23, 9.92], [9.5, 1.35, 6.1], [10.95, 9.5, 2.08], [9.6, 11.3, 3.94], [4.22, 4.58, 1.28], [4.24, 8.44, 8.88], [1.27, 0.17, 2.54], [1.69, 5.48, 3.0]], "Si": [[3.72, 4.95, 6.85], [0.42, 5.24, 11.1], [4.01, 8.1, 7.29], [10.63, 7.02, 9.15]], "Te": [[9.62, 9.33, 3.49], [8.34, 1.24, 4.31], [8.57, 3.08, 1.22], [10.19, 5.89, 4.51], [4.22, 11.05, 1.19], [2.71, 8.95, 10.0], [5.34, 7.76, 3.91], [10.1, 10.31, 8.79], [6.82, 4.81, 5.48], [9.87, 2.93, 7.03], [2.06, 10.15, 3.51], [1.42, 3.91, 2.06], [7.68, 5.89, 9.5], [7.31, 6.87, 1.28], [4.03, 6.1, 0.18], [3.29, 3.48, 9.59], [11.2, 11.16, 0.95], [6.09, 11.36, 8.65], [0.67, 8.37, 6.55], [4.39, 1.79, 4.13], [7.76, 10.34, 0.22], [8.28, 8.2, 6.83], [1.01, 1.96, 4.78], [2.64, 0.44, 7.3]]}}, "density": {"method": "The volume that VASP's r²SCAN+rVV10 gave after the learned potential's quench.", "known_error": "It was 4% from the measured density (root mean square) in 45 oxide glasses and dense films.", "g_per_cm3": 4.89}, "thermal_conductivity": {"method": "Calculated by the harmonic theory of Allen and Feldman, in r²SCAN+rVV10 without spin, by our plane-wave PAW DFT code. That relaxed the cell's atoms again at its volume, to 0.003 eV/Å, and found its force constants by perturbation theory, at 500 eV and Γ. They were interpolated to 4×4×4 wavevectors, with the long-ranged forces of the Born charges. A mode's diffusivity sums its couplings to the others by the heat flux, and we gave that sum's delta function a Gaussian's standard deviation of 1.1 meV, which is four spacings of the lower half of the modes. The modes have Bose–Einstein statistics, and the structure is frozen at every temperature. Anharmonicity, the long free paths of sound waves, any electrons' heat and a film's interfaces are left out.", "known_error": "It usually reads low, and it failed its check on films. For about 55 bulk oxide glasses at room temperature, it gave a median 0.8 of the measured value, and 0.65 to 1.1 for eight in ten. About a quarter of those were measured as diffusivities, which we multiplied by our own heat capacities. For 19 oxide and nitride films the median was 0.8 too, but that range was 0.5 to 1.6, and it predicted the changes between one laboratory's films no better than assuming none. In–Zn and In–Ga–Zn oxides read 0.45 to 0.75, and no oxide of Hf or Zr could be checked. Other temperatures are nearly unchecked, and the cold values can be much lower still, as Si₃N₄'s was at 100 K.", "at_300_k_w_per_m_k": 0.568, "along_x_y_and_z_at_300_k_w_per_m_k": [0.571, 0.517, 0.616], "by_temperature_w_per_m_k": {"100 K": 0.334, "150 K": 0.428, "200 K": 0.491, "250 K": 0.536, "300 K": 0.568, "400 K": 0.61, "500 K": 0.634, "600 K": 0.649}}, "dielectric_response": {"method": "Perturbation theory in r²SCAN+rVV10 by our DFT code, on a shifted 2×2×2 mesh, with the ions' part from the harmonic modes at Γ. One soft mode can dominate that part in a cell.", "known_error": "These weren't themselves checked against measurements. In 356 oxide cells both constants were a median 2% above those of a method in VASP, whose static constant erred by about 25% against measured oxides. That one was 1.6 to 1.8 times too high for five of nine films with much La or Zr, and only 0.4 to 0.6 of the four highest measured constants, those of Nb₂O₅, SrTa₂O₆, LaLuO₃ and a bismuth borate.", "electronic_dielectric_constant": 3.98, "static_dielectric_constant": 18.4, "mean_born_charges_e": {"Al": 3.12, "O": -2.07, "Si": 3.57, "Te": 4.23}}, "run_times": ["r²SCAN+rVV10 relaxation, perturbation theory with a field and Allen–Feldman sums in our DFT code (99 atoms): 748 s on 16 vCPUs (AMD EPYC)."]}